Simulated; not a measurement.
{"material": "amorphous Si₂₁Se₅₂Te₂₇", "nominal_atomic_percent": {"Se": 52.0, "Si": 21.0, "Te": 27.0}, "how_its_cells_were_made": "A learned potential (a NEP) cooled 6 melts of about 100 atoms (starting temperature 1200 K) at 0.7 K/ps, under 0.3 GPa, and another, PET-MAD, annealed them. VASP, in r²SCAN+rVV10 without spin, then relaxed each glass's atoms and volume at 0 K. The melts were cooled under a load, which was chosen to bring six trial glasses near their measured densities. So fast a quench leaves more disorder than a real glass has, and the composition may really crystallise or unmix.", "cells": 6, "density": {"method": "The volume that VASP's r²SCAN+rVV10 gave after the learned potential's quench.", "known_error": "It was about 4% under the measured density in 32 chalcogenide glasses and films.", "g_per_cm3": 4.16}, "thermal_conductivity": {"method": "Calculated by the harmonic theory of Allen and Feldman, in r²SCAN+rVV10 without spin, by our plane-wave PAW DFT code. That relaxed each cell's atoms again at its volume, to 0.003 eV/Å, and found its force constants by perturbation theory, at 300 eV and Γ. They were interpolated to 4×4×4 wavevectors, with the long-ranged forces of the Born charges. Those forces are left out in cells 1 and 4, and the levels there are smeared by 0.05 eV. A mode's diffusivity sums its couplings to the others by the heat flux, and we gave that sum's delta function a Gaussian's standard deviation of 0.39 to 0.4 meV, which is four spacings of the lower half of the modes. The modes have Bose–Einstein statistics, and the structure is frozen at every temperature. Anharmonicity, the long free paths of sound waves, any electrons' heat and a film's interfaces are left out.", "known_error": "It usually reads low, and it failed its check on changes. For about 35 chalcogenide glasses and films at room temperature, it gave a median of about 0.75 of the measured value, and 0.6 to 1.15 for eight in ten. Most bulk selenides read about 0.7, as did Ge₂Sb₂Te₅, the best-measured film, while one laboratory's films and two Te-rich glasses mostly read high. It followed the changes among bulk Ge–Ga–Se glasses, but among like tellurides it did worse than assuming none. Other temperatures are unchecked, and many such glasses soften or crystallise below 600 K.", "numerical_tests": "In tests on about ten chalcogenide cells, another k-point moved the value at 300 K by up to 4%, and the recommended 500 eV by about 1% at most. Leaving out the Born charges' forces lowered it by 2 to 6%. VASP's force constants, with our own sum, gave 7% more in one cell. Twice the atoms moved GeSe₂'s by −1 ± 3%.", "cautions": ["Some of these results are doubtful; see the notes after them."], "at_300_k_w_per_m_k": 0.131, "its_standard_error_over_the_cells": 0.003, "by_cell_at_300_k_w_per_m_k": {"1": 0.126, "2": 0.135, "3": 0.137, "4": 0.13, "5": 0.136, "6": 0.121}, "thermal_diffusivity_at_300_k_mm2_per_s": 0.112, "by_temperature_w_per_m_k": {"100 K": 0.116, "150 K": 0.123, "200 K": 0.127, "250 K": 0.129, "300 K": 0.131, "400 K": 0.133, "500 K": 0.134, "600 K": 0.134}, "notes_on_the_results": {"cautions": ["In cells 2 and 3, some interpolated modes away from Γ are imaginary, and are left out.", "Cell 1: Its response to a field was very uneven, or off by over 10% by the program's estimate, so it was run again without the field."]}}, "minimum_thermal_conductivity": {"method": "Cahill and Pohl's formula, for comparison, with the speeds of sound from Voigt's averages of VASP's r²SCAN+rVV10 elastic constants. For those a learned potential proposed how the ions follow a strain.", "known_error": "It reads high. For about 35 chalcogenides, the value at 300 K was a median 1.3 times the measured one, and 1.1 to 2.1 for eight in ten. Such cells' Young's moduli average about 14% under the measured ones, so the speeds are probably a little low.", "longitudinal_and_transverse_speeds_km_per_s": [2.17, 1.14], "at_300_k_w_per_m_k": 0.24, "at_high_temperature_w_per_m_k": 0.24}, "thermodynamics": {"method": "Our harmonic sums over the same r²SCAN+rVV10 modes of our DFT code, at constant volume.", "known_error": "They weren't checked against measurements. They leave out anharmonicity, expansion, the glass transition and the configurational entropy.", "heat_capacity_j_per_g_k": {"100 K": 0.201, "150 K": 0.238, "200 K": 0.26, "250 K": 0.273, "300 K": 0.282, "400 K": 0.292, "500 K": 0.297, "600 K": 0.3}, "vibrational_entropy_at_300_k_j_per_k_and_mole_of_atoms": 40.5, "zero_point_energy_mev_per_atom": 31.6}, "vibrations": {"method": "Our sums over the same harmonic r²SCAN+rVV10 modes and Allen–Feldman diffusivities of our DFT code, with the cells pooled. A participation ratio is 1 where all atoms share a mode's energy equally.", "known_error": "They weren't checked against measurements. In four cells of various glasses, VASP's wavenumbers agreed within about 5 cm⁻¹ (root mean square). So small a cell describes the lowest band poorly, and overstates a localised mode's participation ratio.", "columns": ["per cent of the modes", "their mean diffusivity in mm²/s", "per cent of the conductivity at 300 K", "their mean participation ratio at Γ", "per cent of the infrared intensity at Γ, by the Born charges of cells 2, 3, 5 and 6"], "by_wavenumber_per_cm": {"0 to 50": [18.6, 0.276, 49.8, 0.37, 2.4], "50 to 100": [24.4, 0.134, 31.4, 0.36, 4.2], "100 to 150": [15.5, 0.064, 9.4, 0.25, 5.4], "150 to 200": [10.3, 0.021, 2.0, 0.11, 4.3], "200 to 250": [9.8, 0.011, 1.0, 0.08, 2.8], "250 to 300": [0.7, 0.002, 0.0, 0.03, 1.1], "300 to 350": [2.6, 0.006, 0.1, 0.04, 5.5], "350 to 400": [5.5, 0.063, 2.6, 0.09, 39.8], "400 to 450": [6.7, 0.052, 2.4, 0.1, 22.7], "450 to 500": [5.6, 0.036, 1.3, 0.09, 11.2], "500 to 550": [0.4, 0.001, 0.0, 0.03, 0.4]}}, "dielectric_response": {"method": "Perturbation theory in r²SCAN+rVV10 by our DFT code, on one shifted k-point, with the ions' part from the harmonic modes at Γ. One soft mode can dominate that part in a cell, so these are medians over cells 2, 3, 5 and 6.", "known_error": "These weren't checked against measurements, and defect levels in a quenched cell's gap can inflate them. In 99 chalcogenide cells the electronic constant was a median 6% above that of a method in VASP, and the static one 9%. In cell 3, the program warned that the k-points may be too few for this response.", "electronic_dielectric_constant": 7.47, "static_dielectric_constant": 12.8, "mean_born_charges_e": {"Se": -1.25, "Si": 2.36, "Te": 0.55}}, "run_times": ["r²SCAN+rVV10 relaxation, perturbation theory with a field and Allen–Feldman sums in our DFT code, 5 runs (100 atoms): 962 to 1,158 s each on 16 vCPUs (AMD EPYC).", "r²SCAN+rVV10 relaxation, perturbation theory and Allen–Feldman sums in our DFT code, 2 runs (100 atoms): 982 to 1,140 s each on 16 vCPUs (AMD EPYC)."]}